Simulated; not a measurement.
{"formula": "In2TeSe4", "space_group": "I4/m", "property": "point defect", "of": {"defect": "interstitial Se"}, "method": {"name": "r²SCAN+rVV10 supercell at one k-point, searched from several starting structures in PBEsol, corrected for its size, and set against HSE06's band edges", "program": "VASP 6.6.1, with our DFT code for the band edges and the permittivity, and pydefect 0.10.1 for the correction", "known_error": "This sort of defect wasn't checked systematically, but donors' levels deeper than 0.1 eV were 0.4 eV from measured ones on average, and anion vacancies' 0.6 eV; formation energies were 0.5 eV off for Schottky and Frenkel pairs, nearly all in halides, and a like calculation of neutral oxygen vacancies was 0.8 eV off."}, "notes": ["Charges from +2 to −2 were calculated, in a supercell of 56 atoms whose images lie 12.8 Å apart. There, at one mean-value k-point, away from Γ, VASP relaxed 16 defect structures with PBEsol, and then, with r²SCAN+rVV10, the best at each charge that the defect held. A relaxation stops, often at its first step in the second functional, once it is predicted to gain under 4 meV more in the first or 8 meV in the second, and that gain is counted. One that runs out of steps may have up to 50 meV left. The size correction (after Kumagai and Oba) uses a static permittivity of 10 to 23 by axis.", "The remaining notes are on the crystal's structure and ground state.", "The gap in r²SCAN+rVV10 is typically 20 to 30% too narrow, by our tests."], "caution": "Some of these results are doubtful; see the notes after them.", "structure": {"cell": {"a": 7.566, "c": 6.965}, "sites": [["In", "4d", 0, 0.5, 0.25], ["Te", "2a", 0, 0, 0], ["Se", "8h", 0.1891, 0.3236, 0]], "relaxed_in": "r²SCAN+rVV10", "starting_structure": "a calculated one from the Alexandria database"}, "values": {"host_band_gap_eV": 2.05, "stable_charges": [2, 1, 0, -2], "transition_levels": [{"charges": "+2/+1", "above_valence_band_eV": 0.58, "below_conduction_band_eV": 1.48}, {"charges": "+1/0", "above_valence_band_eV": 0.58, "below_conduction_band_eV": 1.47}, {"charges": "0/-2", "above_valence_band_eV": 1.72, "below_conduction_band_eV": 0.33}], "formation_energy_with_fermi_level_at_valence_band_top_eV": {"+2": 0.02, "+1": 0.6, "0": 1.18, "-2": 4.63}, "formation_energy_with_fermi_level_in_mid_gap_eV": 1.18, "growth_for_these_energies": {"favours_the_defect": "most", "chemical_potentials_from_elements_at_0_K_eV": {"Se": 0.0}, "in_equilibrium_with": ["elemental Se"]}, "opposite_growth": {"chemical_potentials_from_elements_at_0_K_eV": {"Se": -0.04}, "in_equilibrium_with": ["solid Te₂Se from our own calculations", "solid In₂Se₃ (structure by analogy)"], "adds_to_formation_energy_eV": 0.04}, "unpaired_electrons": {"+2": 0, "+1": 1, "0": 0, "-2": 0}, "capture_of_a_carrier": {"charge_before": 1, "captures": "electron", "zero_phonon_line_eV": 1.47, "relaxation_energy_eV": 0.39, "mean_phonon_energy_meV": null, "huang_rhys_factor": null, "classical_barrier_to_nonradiative_capture_eV": null, "emission_peak_if_radiative_eV": 1.08, "emission_width_at_300_K_eV": 0.34}}, "ground_state": {"method": "r²SCAN+rVV10", "program": "our DFT code", "energy_above_hull_meV_per_atom": 0, "magnetic_order": "none"}, "notes_on_the_results": {"notes": ["Aligned by the mean electrostatic potential, HSE06's valence-band top lies 0.28 eV below r²SCAN+rVV10's, and its conduction-band bottom 0.16 eV above r²SCAN+rVV10's, whose gap is 1.61 eV with the supercell's settings. These values leave out spin–orbit coupling, which hardly changes the ground state's gap. Unless it is said below, a deep level stays put while those edges move, so its depth changes by that edge's shift.", "The level (0/−2) takes more than one electron at once (negative U), and there the charge −1 lies 0.18 eV higher with its hole self-trapped (and its self-interaction taken out).", "At a charge of −2, it has 1 Te at 2.50 Å and 1 In at 2.70 Å, and one Te atom has moved 0.9 Å away from it. At a charge of 0, it has 1 Se at 2.38 Å and 1 In at 2.59 Å, and one Se atom has moved 1.0 Å away from it. At a charge of +1, with one unpaired electron and 46% of the atoms' spin on one Se, it has 1 Te at 2.48 Å and 2 Se at 2.99 Å. At a charge of +2, it has 4 Se at 2.65 to 3.18 Å and 1 Te at 2.70 Å.", "At a charge of +1 the defect can capture an electron from the conduction-band bottom, which frees 1.47 eV. The atoms then rearrange, by 30.7 amu^½ Å in mass-weighted distance, and give 0.39 eV to phonons, so the emission peaks at 1.08 eV. Of that relaxation, 0.08 eV is the correction for the cell's size, mostly for the ions' polarisation beyond it. The motion and its forces are only those within the cell. An atom moves by 1.5 Å or more, so that distance is too long if a like site lies nearer. By the forces that set off that motion, the phonons' mean energy is 19 meV, and so the Huang–Rhys factor is 21. That makes the band 0.20 eV wide at half its height in the cold, and 0.34 eV at 300 K. The two states' parabolas cross 0.74 eV up, which is the classical barrier to capture without light. Any error in HSE06's gap passes into these energies. One pair of parabolas doesn't describe so long a move, so the phonons' energy, the Huang–Rhys factor and the barrier can't be trusted. In our tests in GaN, this method's emission peaks were 0.15 to 0.9 eV too low.", "Not every starting structure settled in the search for a distortion that traps a hole at a charge of −2, so a lower state at a charge of −1 may have been missed.", "With the Fermi level at the valence-band top, the formation energy is 3.08 eV at a charge of −1. By these runs that charge is never stable.", "The charge +1 is stable by only 0.01 eV, which is within this method's error, so it may not be stable at all. Each charge's spin was chosen at a k-point that splits degenerate levels, and in PBEsol unless another came close there, so a higher one may be the true one. Only its likeliest places were calculated, so a lower one may have been missed. Only the nearest neighbours are listed, so longer bonds may be left out."]}, "run_times": {"this_property": ["Our DFT code, r²SCAN single point, 2 runs (7 atoms): 5 s (45 k-points) and 33 s (192 k-points) on 4 vCPUs (Intel Xeon Platinum 8488C).", "Our DFT code, r²SCAN single point with band energies, 5 runs (7 atoms): from 5 s (45 k-points, bands at 43 k-points) to 15 s (45 k-points, bands at 57 k-points) on 4 vCPUs, summing to 53 s.", "Our DFT code, HSE06 single point with band energies (7 atoms, 45 k-points, bands at 7 k-points): 72 s on 16 vCPUs (Intel Xeon).", "Our DFT code, r²SCAN DFPT Γ-point phonons, permittivity and Born charges with their ground state (7 atoms, 72 k-points, 6×6×6 k-mesh for the density and further k-points of its own for the field's response): 3.3 min on 4 vCPUs (Intel Xeon Platinum 8375C).", "pydefect, finite-size charge corrections, 22 runs: 1 to 4 s each on 4 vCPUs (AMD EPYC), summing to 53 s.", "Its runs, timed or not, include those on the perfect crystal, and any on an element, but not those behind its hull of competing phases."]}}